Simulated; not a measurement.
{"property": "how strain changes a hop's barrier", "host": "hcp Ti", "formula": "Ti", "defect": "Cr on a site of Ti paired with a vacancy of Ti", "symbol": "Cr_Ti–v_Ti", "method": "Plane-wave PAW DFT, in a supercell of 96 sites with 4×4×3 k-points, Methfessel–Paxton smearing of 0.2 eV and the defect's own symmetry, at 0 K and without vibrations, dispersion or spin–orbit coupling. The starts are the lowest form and the highest saddle of the lowest path for long-range travel that a search with elastic bands had found in r²SCAN, without strain and with an older build. That path keeps the vacancy within 4.2 Å of the guest. PBEsol relaxed the atoms to 0.005 eV/Å without strain, and to 0.01 at each strain of the series. The saddle, to twice those forces, came from a minimum-mode search on 2×2×2 k-points that tested its curvature and order once but not its ends, and was mostly followed by relaxations across that mode and our own Newton steps along it. r²SCAN and RPBE each moved the atoms again, without strain. Each method has its own lattice and elastic constants, and its cutoff's middle is 390 eV in PBEsol, 570 eV in r²SCAN and 390 eV in RPBE. Each relaxed cell was searched for lower electronic states of that symmetry. A strained one starts from the unstrained structure and magnetic order, so another form may come lower under strain. Dipoles come from the stress less the perfect supercell's, averaged over the defect's own symmetry.", "known_error": "This kind missed its check against measurements. The main methods missed five measured migration volumes, all small and four of them in metals, by 93% of their mean size on average, and one in its sign. PBEsol came within 15% on average of ten activation volumes of diffusion in Cu, Ag, Au and Al, but those are mostly the vacancy's formation. Five interstitials' anisotropies at rest in bcc metals came within 4% on average, though four were measured only as one range. No compound or saddle's anisotropy was checked. The k-mesh suits the barrier and the migration volume, in which its error mostly cancels, but is coarse for each state's own relaxation volume and dipole. ", "definitions": "Strain and stress are positive in tension. The conventional cell's a lies along x and its b in the plane of x and y, and tensors are listed as xx, yy, zz, yz, xz and xy. The elastic dipole is minus the formation energy's slope in the strain, with the atoms' chemical potentials fixed. The relaxation volume is that energy's slope in the pressure, where 1 Å³ is 6.24 meV/GPa. It's the crystal's change of volume at a fixed number of sites. An atom's listed neighbours are only its nearest, and may leave out bonds that are over about a tenth longer. So these volumes and the series leave out the new site that a vacancy's atom may take elsewhere, which its formation volume and enthalpy would include. The barrier is the saddle's energy over the lowest form's, which needn't lie beside it, and leaves out the defect's formation. The migration dipole is the saddle's less the mean over the lowest form's orientations, and a positive migration volume means that pressure raises the barrier. Under biaxial strain the crystal is a film on the named plane with a free face, and under uniaxial stress a bar along the named direction with free sides, both by linear elasticity. Slopes are for the printed orientation under each equivalent plane or direction. The series takes at each sign the one that lowers the energy most, as if the defect could turn, and does so for the form and the saddle separately, so it gives the easiest copy of this hop, which needn't be enough for long-range travel. The barrier's slopes hold only while a strain splits the lowest form's orientations by less than kT.", "notes": ["In this host the slopes under biaxial strain or uniaxial stress may depend on the k-mesh. In three of eight repeats on a finer k-mesh in non-cubic metals, a single defect's slope under biaxial strain or uniaxial stress moved by 12 to 17%, while its volume held.", "Another form lay within 0.15 eV of the lowest, and could fall below it under strain.", "Another path's top lay within 0.15 eV of this saddle, and could come lower under strain.", "Without strain, one such path runs only within one plane, or any equivalent one, and the search found none as low that spreads further.", "r²SCAN has no value for the lowest form, since an atom moved 0.45 Å from PBEsol's structure.", "RPBE has no value for the lowest form, since an atom moved 0.43 Å from PBEsol's structure.", "In PBEsol a first series tipped the lowest form into a form that is 0.01 eV lower even without strain, and all its values are for that form.", "r²SCAN has no value for the saddle, since an atom moved 0.47 Å from PBEsol's structure.", "RPBE has no value for the saddle, since an atom moved 0.47 Å from PBEsol's structure."], "host_crystal": {"space_group": "P6_3/mmc", "a_b_c_Å": {"PBEsol": [2.901, 2.901, 4.589], "r²SCAN": [2.936, 2.936, 4.637], "RPBE": [2.967, 2.967, 4.695]}, "volume_per_atom_Å3": {"PBEsol": 16.72, "r²SCAN": 17.3, "RPBE": 17.89}, "bulk_modulus_GPa": {"PBEsol": 120, "r²SCAN": 118, "RPBE": 106}, "elastic_constants_in_PBEsol_GPa": {"C11": 178, "C12": 95, "C13": 82, "C33": 201, "C44": 41, "C66": 41}}, "lowest_form": {"structure_in_PBEsol": {"point_group_within_0.04_Å": "m", "in_words": "One Cr has 6 Ti at 2.58 to 2.66 Å, and lies 0.42 Å from a site of Ti, which in the perfect crystal has 12 neighbours at a mean 2.87 Å. A site of Ti, which in the perfect crystal has 12 neighbours at a mean 2.87 Å, is empty, with 11 Ti at 2.62 to 3.00 Å and 1 Cr at 3.16 Å from its middle. The host's other largest moves are Ti by 0.30 Å and Ti by 0.30 Å.", "nearest_atoms_Å": ["Cr -0.90 0.52 -1.18", "Ti -1.98 2.86 -1.10", "Ti -3.47 0.29 -1.10", "Ti 0.71 -2.02 -0.96", "Ti 2.11 0.39 -0.96", "Ti -0.53 1.95 -3.36", "Ti -1.96 -0.52 -3.36", "Ti -0.38 1.88 1.04", "Ti -1.82 -0.61 1.04", "Ti 0.89 -2.18 3.41", "Ti 2.33 0.32 3.41", "Ti -0.55 0.32 3.49", "Ti 2.38 -3.00 1.17", "Ti 3.78 -0.56 1.17", "Ti -0.60 -3.12 1.20", "Ti 2.40 2.08 1.20"]}, "elastic_dipole_eV": {"PBEsol": [-11.7, -5.8, -12.9, -0.5, 0.9, 5.1]}, "relaxation_volume_Å3": {"PBEsol": -13.5}}, "saddle": {"structure_in_PBEsol": {"point_group_within_0.04_Å": "m", "in_words": "One Cr has 1 Ti at 2.28 Å and 4 Ti at 2.70 to 2.72 Å, and lies 1.10 Å from a site of Ti, which in the perfect crystal has 12 neighbours at a mean 2.87 Å. A site of Ti, which in the perfect crystal has 12 neighbours at a mean 2.87 Å, is empty, with 1 Cr at 1.96 Å, 10 Ti at 2.75 to 2.92 Å and 1 Ti at 3.09 Å from its middle. The largest moments, in μB, are 1.36 on Cr.", "nearest_atoms_Å": ["Cr -0.67 0.71 0.00", "Ti -2.41 -0.76 0.00", "Ti -2.17 0.97 2.23", "Ti -2.17 0.97 -2.23", "Ti 0.72 0.99 2.32", "Ti 0.72 0.99 -2.32", "Ti 2.08 -1.53 2.22", "Ti 2.08 -1.53 -2.22", "Ti -0.77 -1.51 2.22", "Ti -0.77 -1.51 -2.22", "Ti -0.70 -3.21 0.00", "Ti 3.52 -0.65 0.00", "Ti 2.05 1.78 0.00", "Ti 2.10 -3.25 0.00"]}, "change_in_the_cell's_moment_μB": {"PBEsol": 1.1}, "guest's_moment_μB": {"PBEsol": 1.4}, "elastic_dipole_eV": {"PBEsol": [-6.1, -10.1, -12.1, 0.0, 0.0, 2.4]}, "relaxation_volume_Å3": {"PBEsol": -12.5}}, "hop": {"largest_moves_between_its_ends": "Cr by (-1.4, 2.4, 0.0) Å", "barrier_eV": {"PBEsol": 0.51}, "migration_dipole_eV": {"PBEsol": [2.7, -1.3, 0.8, 0.0, 0.0, 2.4]}, "migration_volume_Å3": {"PBEsol": 1.0}, "slopes_of_the_barrier": {"meV_per_%_of_biaxial_strain": {"(0 0 1)": {"PBEsol": -7}}, "meV_per_%_of_strain_under_uniaxial_stress": {"[1 0 0]": {"PBEsol": -31}, "[1 1 0]": {"PBEsol": -18}, "[0 1 0]": {"PBEsol": 42}}}, "classical_rates_with_an_assumed_prefactor_of_1e13_per_s": {"at_400_°C": {"log10_of_hops_per_s": {"PBEsol": 9.2}, "factor_at_1_GPa_of_pressure": {"PBEsol": 0.9}}}}, "agreement_of_the_methods": "No second method gave the same states, so these values aren't confirmed.", "series_in_PBEsol": {"hydrostatic_pressure": {"volume_change_%": [-1.5, 0.0, 1.5], "pressure_GPa": [1.85, 0.0, -1.74], "lowest_form": {"mean_distance_from_Cr_to_its_6_nearest_Ti_Å": [2.613, 2.623, 2.633], "mean_distance_from_an_empty_site_of_Ti_to_its_neighbours_Å": [2.811, 2.835, 2.859]}, "saddle": {"mean_distance_from_Cr_to_its_1_nearest_Ti_Å": [2.284, 2.279, 2.278], "mean_distance_from_an_empty_site_of_Ti_to_its_neighbours_Å": [2.759, 2.776, 2.792]}, "barrier_eV": [0.523, 0.512, 0.502]}, "biaxial_strain_on_(0 0 1)": {"strain_%": [-2.0, -1.0, 0.0, 1.0, 2.0], "stress_GPa": [-4.26, -2.1, 0.0, 2.02, 3.93], "volume_change_per_unit_strain": 1.18, "lowest_form": {"mean_distance_from_Cr_to_its_6_nearest_Ti_Å": [2.647, 2.634, 2.623, 2.614, 2.607], "mean_distance_from_an_empty_site_of_Ti_to_its_neighbours_Å": [2.804, 2.821, 2.835, 2.848, 2.858]}, "saddle": {"mean_distance_from_Cr_to_its_1_nearest_Ti_Å": [2.252, 2.265, 2.279, 2.299, 2.319], "mean_distance_from_an_empty_site_of_Ti_to_its_neighbours_Å": [2.756, 2.766, 2.776, 2.786, 2.797]}, "barrier_eV": [0.53, 0.52, 0.512, 0.504, 0.493]}, "uniaxial_stress_along_[1 0 0]_unless_another_is_named": {"strain_%": [-1.0, 0.0, 1.0], "stress_GPa": [-1.24, 0.0, 1.11], "volume_change_per_unit_strain": 0.34, "lowest_form": {"direction": ["[1 0 0]", null, "[1 1 0]"], "mean_distance_from_Cr_to_its_6_nearest_Ti_Å": [2.626, 2.623, 2.609], "mean_distance_from_an_empty_site_of_Ti_to_its_neighbours_Å": [2.826, 2.835, 2.83]}, "saddle": {"direction": ["[0 1 0]", null, "[1 0 0]"], "mean_distance_from_Cr_to_its_1_nearest_Ti_Å": [2.312, 2.279, 2.293], "mean_distance_from_an_empty_site_of_Ti_to_its_neighbours_Å": [2.774, 2.776, 2.777]}, "barrier_eV": [0.52, 0.512, 0.57]}}, "run_times": ["PBEsol relaxation and search for lower states of the perfect supercell, in the DFT code (96 atoms): 50 s on 32 vCPUs (AMD EPYC).", "PBEsol relaxation and search for lower states, in the DFT code, 2 runs (95 atoms): 438 to 655 s each on 32 vCPUs (AMD EPYC).", "PBEsol relaxations and searches for lower states under strain of the perfect supercell, in the DFT code, 5 runs (96 atoms): 106 to 193 s each on 32 vCPUs (AMD EPYC).", "PBEsol relaxations and searches for lower states under strain, in the DFT code, 6 runs (95 atoms): 1,076 to 4,483 s each on 32 vCPUs (AMD EPYC, Intel Xeon).", "PBEsol saddle search, in the DFT code (95 atoms): 4,804 s on 32 vCPUs (Intel Xeon).", "PBEsol saddle search and search for lower states, in the DFT code (95 atoms): 2,245 s on 32 vCPUs (Intel Xeon).", "PBEsol saddle searches and searches for lower states under strain, in the DFT code, 3 runs (95 atoms): 2,023 to 6,404 s each on 32 vCPUs (AMD EPYC, Intel Xeon).", "r²SCAN relaxation and search for lower states of the perfect supercell, in the DFT code (96 atoms): 176 s on 32 vCPUs (AMD EPYC).", "r²SCAN relaxation and search for lower states, in the DFT code (95 atoms): 1,504 s on 32 vCPUs (Intel Xeon).", "r²SCAN saddle search and search for lower states, in the DFT code (95 atoms): 18,965 s on 32 vCPUs (AMD EPYC 9755).", "RPBE relaxation and search for lower states of the perfect supercell, in the DFT code (96 atoms): 51 s on 32 vCPUs (AMD EPYC).", "RPBE relaxation and search for lower states, in the DFT code (95 atoms): 497 s on 32 vCPUs (AMD EPYC 9755).", "RPBE saddle search and search for lower states, in the DFT code (95 atoms): 8,269 s on 32 vCPUs (Intel Xeon)."]}